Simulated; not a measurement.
{"property": "migration barrier of a dopant or an impurity", "host": "SnO", "host_structure": "tetragonal", "guest": "Cr", "defect": "interstitial Cr", "charge": 1, "unpaired_electrons": 3, "choice_of_charge": "A rough first look in r²SCAN tried the charges +3, +2, +1 and 0, and set aside +3 and +2, for which it had no lowest form that held its carriers. This one was taken as the lowest of the rest over part of the gap. It needn't be the stable one at a given Fermi level.", "definition": "The highest point of the lowest path that was found on which the guest can travel without end in at least one direction, counted from the defect's lowest form (a form is a relaxed local minimum), at a fixed charge and spin. As for diffusion in equilibrium, the path needn't pass through that form, though a guest that starts there has to get out of it first. The guest may take a host atom's site while that atom stays beside it (within 3.3 Å for the lowest form, unless the path has a lower one, and about 4.7 Å on the way, or 0.3 Å more in the larger cell). It leaves out the energy to form the defect, and any trapping at others.", "method": "Plane-wave PAW DFT in our DFT code, on the host's r²SCAN lattice, with the supercell fixed and all atoms free. Forms were relaxed from many starts and joined by climbing-image elastic bands, in r²SCAN at 420 eV, in 64 sites with one mean-value k-point. The search then went on from its low forms and hops in 216 sites with one mean-value k-point. In all it took 267 relaxations and 215 bands in r²SCAN. r²SCAN's barrier is from single points on the deciding structures, at 520 eV with 2×2×2 k-points. HSE06's adds to each of those the change from r²SCAN to HSE06 in the 64-site cell, where both relaxed the forms and the bands. HSE06 had no search of its own. The number of unpaired electrons was held, and a path on which it changes could be lower. A charged cell has a uniform background, and no correction, which would nearly cancel in a barrier. There is no zero-point, thermal, spin–orbit or added dispersion term.", "known_errors": "Against measured barriers of interstitials, r²SCAN missed 13 in covalent semiconductors, mostly silicon, by 0.11 eV on average (at worst 0.75 too low); 5 of H, Li and He in TiO₂, SnO₂ and In₂O₃ by 0.42 eV on average (at worst 1.15 too low); and 10 loosely measured ones, most in nitrides, by 0.43 eV on average (at worst 1.15 too low). HSE06 did about as well. None was of a halogen or in HfO₂, ZrO₂ or Al₂O₃, and a measured barrier can include trapping or be along a harder direction. The search can miss a lower form or path. A second one, with other random starts and twice the effort, moved 3 of 97 barriers by over 0.1 eV. VASP, on the same structures, came within 0.02 eV of 18 r²SCAN barriers of closed-shell defects in hosts with a gap, on average, and 0.11 at worst.", "doubts": ["Some of these results are doubtful; see the notes after them."], "migration_barrier_eV": {"r2SCAN": 1.86, "HSE06": 1.79}, "r2SCAN_barrier_is_for_travel": "within the (0 0 1) plane", "directions": {"about": "These are r²SCAN's as relaxed, and those by extent count from form A. Directions and planes are in the conventional cell, and stand for their equivalents, which together may span more dimensions than one path does. All but the lowest had a lighter search, and so are upper bounds.", "r2SCAN_barriers_by_extent_of_travel_eV": {"within the (0 0 1) plane": 1.86}}, "path": {"about": "Structures and energies here are r²SCAN's as relaxed, before the final single points, and energies count from form A. A letter stands for all of a form's copies by symmetry, and a hop may be taken either way. Up to five of the lowest forms are listed, with those on the path. Other atoms than those named may lie well off their sites.", "forms": {"A": {"r2SCAN_energy_eV": 0.0, "is": "Cr between the sites, with a displaced Sn atom 2.6 Å from it. Nearest to the guest are 4 O at 1.96 Å."}, "B": {"r2SCAN_energy_eV": 0.74, "is": "Cr between the sites, with a displaced Sn atom 2.6 Å from it. Nearest to the guest are 4 O at 1.93 to 1.97 Å."}, "C": {"r2SCAN_energy_eV": 1.46, "is": "Cr between the sites. Nearest to the guest are 2 O at 1.93 to 1.96 Å."}, "D": {"r2SCAN_energy_eV": 1.51, "is": "Cr between the sites. Nearest to the guest are 1 O at 1.92 Å and 2 O at 2.13 Å."}, "E": {"r2SCAN_energy_eV": 1.64, "is": "Cr between the sites. Nearest to the guest are 2 O at 2.01 Å."}, "F": {"r2SCAN_energy_eV": 1.67, "is": "Cr between the sites. Nearest to the guest are 1 O at 1.98 Å."}}, "hops": [{"hop": 1, "between": ["A", "C"], "largest_moves": "Cr by 1.4 Å and Sn by 1.1 Å", "r2SCAN_energies_along_it_eV": [0.0, 0.13, 1.18, 1.69, 1.68, 1.7, 1.57, 1.46]}, {"hop": 2, "between": ["F", "C"], "largest_moves": "Cr by 1.8 Å", "r2SCAN_energies_along_it_eV": [1.67, 1.86, 1.79, 1.49, 1.48, 1.49, 1.47, 1.46], "is_the_highest": true, "its_moments_or_occupations_change_on_the_way": true}], "a_sequence_of_hops_that_repeats": [1, 2, 2, 1], "at_the_highest_saddle": "Nearest to the guest are 1 O at 1.94 Å."}, "other_spins_with_energies_over_this_lowest_form": [{"unpaired_electrons": 5, "lowest_form_eV": {"r2SCAN": 0.57, "HSE06": 0.6}, "top_of_its_path_eV": {"r2SCAN": 1.24, "HSE06": 1.06}}], "r2SCAN_as_relaxed_by_sites_in_the_supercell_eV": {"64": 1.84, "216": 1.86, "64, for the larger cell's form and saddle": 1.82}, "structures": {"about": "The cells are the host's r²SCAN ones. The atoms are those within 4.5 Å of the guest, in Å from it, as r²SCAN relaxed them. The saddle needn't lie beside the lowest form.", "space_group": "P4/nmm (129)", "conventional_cell_ang": [[3.808, 0.0, 0.0], [0.0, 3.808, 0.0], [0.0, 0.0, 4.94]], "supercell_ang": [[-11.423, 11.423, 0.0], [-11.423, -11.423, 0.0], [11.423, 0.0, 14.819]], "lowest_form": ["Cr 0.00 0.00 0.00", "O 0.00 1.94 0.27", "O 1.94 0.00 0.27", "O -1.94 0.00 0.25", "O 0.00 -1.94 0.25", "Sn 0.01 0.01 -2.58", "Sn 2.00 2.00 1.29", "Sn 2.00 -2.01 1.28", "Sn -2.01 2.00 1.28", "Sn -2.01 -2.01 1.27", "Sn -0.01 -0.01 3.74", "Sn 0.00 3.72 -1.08", "Sn 3.72 0.00 -1.08", "Sn -3.73 0.00 -1.09", "Sn 0.00 -3.73 -1.09", "O 3.80 1.92 0.02", "O 1.92 3.80 0.02", "O -1.92 3.80 0.01", "O 3.80 -1.93 0.01", "O -3.81 1.92 0.01", "O 1.92 -3.81 0.01", "O -3.81 -1.93 0.00", "O -1.93 -3.81 0.00"], "highest_saddle": ["Cr 0.00 0.00 0.00", "O -0.22 0.38 -1.89", "Sn -2.38 0.44 -0.96", "Sn 2.50 0.62 -0.46", "Sn -0.07 -1.40 2.25", "Sn -0.07 2.18 2.04", "O 1.87 -1.57 -2.11", "O -2.25 -1.40 -2.02", "Sn -0.04 -1.42 -3.12", "O -0.06 0.43 3.44", "O 1.98 2.25 -1.76", "O -2.10 2.29 -2.02", "Sn -0.03 2.23 -2.99", "O -0.21 -3.22 -1.93", "Sn 1.77 -3.25 -0.78", "Sn -2.07 -3.27 -0.80", "O 1.88 -1.45 3.19", "O -2.03 -1.41 3.17", "O 1.87 2.28 3.11", "O -2.00 2.24 3.06", "O 3.90 0.35 -2.00", "O -0.05 4.08 -1.86", "Sn 3.75 -1.49 1.97"]}, "notes_on_the_results": {"doubts": ["If the spin changes on the way, to 5 unpaired electrons, the barrier in r²SCAN could be as low as 1.24 eV. The crossing between the spins wasn't calculated.", "If the spin changes on the way, to 5 unpaired electrons, the barrier in HSE06 could be as low as 1.06 eV. The crossing between the spins wasn't calculated."]}, "warnings_in_any_run_including_those_set_aside": {"cutoff_below_recommended": "The cutoff of 420 eV is below the recommended 500 eV.", "changed_orbitals": "An atom's p, d or f electrons moved to other orbitals or atoms between two SCF runs.", "barrier_in_doubt": "The path is highest at an end point, so it has no barrier, to the accuracy of force_tolerance.", "changed_spin": "The magnetic moment of an atom or the cell changed by 0.2 Bohr magnetons between two SCF runs.", "neb_electronic_states": "The barrier may be based on energies from two different electronic states.", "neb_end_point": "The first end point is at least 0.079 eV higher than another geometry on the same side of the energy maximum, so the barrier from this end point is underestimated.", "gap_may_close": "At image 1: The band gap may be spurious or overestimated because this calculation uses exact exchange with too few k-points."}, "run_times": ["a first look at one charge, with several r²SCAN relaxations side by side, in our DFT code (65 atoms): 404 s on 16 vCPUs (AMD EPYC).", "a stretch of the search, which is many r²SCAN relaxations and elastic bands, in our DFT code, 8 runs (65 atoms): 3,960 to 6,555 s each on 16 vCPUs (AMD EPYC).", "r²SCAN single point, in our DFT code, 6 runs (65 atoms): 13 to 34 s each on 16 vCPUs (AMD EPYC).", "a stretch of the search, which is many r²SCAN relaxations and elastic bands, in our DFT code, 9 runs (217 atoms): 6,380 to 7,574 s each on 32 vCPUs (AMD EPYC).", "r²SCAN single point, at the higher cutoff and on the finer mesh, in our DFT code, 7 runs (217 atoms): 500 to 816 s each on 16 vCPUs (AMD EPYC).", "r²SCAN single point, at the higher cutoff and on the finer mesh, in our DFT code, 2 runs (217 atoms): 442 to 478 s each on 32 vCPUs (AMD EPYC).", "relaxations in r²SCAN and then in HSE06, in our DFT code, 3 runs (65 atoms): 202 to 228 s each on 16 vCPUs (AMD EPYC).", "elastic bands in r²SCAN and then in HSE06, with their ends' relaxations, in our DFT code, 4 runs (65 atoms): 766 to 3,093 s each on 16 vCPUs (AMD EPYC).", "HSE06 single point, in our DFT code, 2 runs (65 atoms): 118 to 147 s each on 16 vCPUs (AMD EPYC)."]}